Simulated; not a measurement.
{"formula": "Mg6Ir11B6", "space_group": "Pmmm", "property": "optical response and colour of a metal", "method": {"name": "r²SCAN", "program": "dft", "known_error": "In our tests on 21 metals, its reflectance near 633 nm missed the measured one by 4 percentage points in the median, but by 19 to 28 in copper, TiN and AuAl₂, and in an earlier test by 38 in VN."}, "notes": ["The spectrum is that of independent particles, without local fields or spin–orbit coupling. The free electrons' damping isn't calculated, but taken as 0.1 eV. The transitions between bands are smeared by 0.1 eV, and their lifetimes, which would smooth peaks and dips, are left out.", "A reflectance is a flat surface's at normal incidence, and the colour is that of its mirror reflection in daylight. They and ε are means over polarisations. The film is free-standing and has that mean ε, and the sunlight is AM1.5G. The sphere is far smaller than the wavelength, and a value for a range is a mean over photon energy.", "The lowest plasmon is taken as the first energy at which ε₁ rises through zero with an ε₂ under 2, or under 5 if that zero is sharp. The strongest peak of energy loss can lie far higher. Over 8 eV ε₁ often grazes zero, so the plasmon can be many eV wide, and another zero could have counted. Its energy hasn't been tested against measurement."], "values": {"unscreened_plasma_energy_of_free_electrons_eV": 3.46, "least_unscreened_plasma_energy_over_polarisations_eV": 2.53, "polarisation_of_plasmon_and_onset": "along a", "lowest_plasmon_eV": 23.4, "interband_onset_eV": null, "reflectance_percent": {"450 nm": 42, "550 nm": 47, "633 nm": 49, "650 nm": 49}, "permittivity_at_633_nm": {"ε1": 4.8, "ε2": 18}, "interband_ε2": {"0.5 eV": 30, "0.75 eV": 30, "1 eV": 21, "1.25 eV": 18, "1.5 eV": 19, "2 eV": 17, "3 eV": 11, "5 eV": 8.6}, "colour_CIELAB": {"L*": 74, "a*": -1, "b*": 6, "C*": 6}, "sunlight_absorbed_by_an_opaque_piece_percent": 50, "daylight_through_a_10_nm_film_percent": 28, "width_of_hyperbolic_range_eV": 0.0, "absorption_of_a_small_sphere_in_water_um2_per_um3": {"400 to 700 nm": 15, "700 to 1350 nm": 5.7}, "mean_interband_ε2_from_800_to_2500_nm": 23}, "structure": {"cell": {"a": 2.912, "b": 8.684, "c": 11.512}, "sites": [["Mg", "1a", 0, 0, 0], ["Mg", "1g", 0, 0.5, 0.5], ["Mg", "2m", 0, 0.3476, 0], ["Mg", "2q", 0, 0, 0.2952], ["Ir", "1d", 0.5, 0, 0.5], ["Ir", "2t", 0.5, 0.5, 0.1914], ["Ir", "4v", 0.5, 0.1769, 0.1449], ["Ir", "4v", 0.5, 0.278, 0.3762], ["B", "2n", 0, 0.1911, 0.5], ["B", "4u", 0, 0.3147, 0.2306]], "relaxed_in": "r²SCAN", "starting_structure": "a guess, made by putting other elements into another crystal's structure, and relaxing or resizing it with learned potentials"}, "ground_state": {"method": "r²SCAN", "program": "dft", "energy_above_hull_meV_per_atom": 0, "magnetic_order": "none"}, "notes_on_the_results": {"notes": ["The free electrons' plasma energy is 3.46 eV (4.1 along a, 2.5 along b and 3.6 along c). The plasmon is given for light polarised along a, where the crystal conducts best. That polarisation's ε₁ first rises through zero at 0.87 eV, but with an ε₂ of 8.3 that is too damped to count as a plasmon. The lowest zero that is sharp, or has little loss, is the plasmon at 23.40 eV.", "For light polarised along a, the ε₂ of the transitions between bands is already over 1 at 0.3 eV, the lowest energy that is looked at, so no onset is given. A clear window, in which it stays under 1 just above the plasmon, is looked for only where the plasmon lies under 5 eV.", "At 633 nm, depending on the polarisation, it reflects 47% along a, 47% along b and 51% along c, a contrast of 4 points.", "The absorption of a small sphere of it in water has no strong, clear peak between 0.5 and 5 eV, but rises to 51 μm² per μm³ by 5 eV. The sphere's plasmon needs ε₁ near −3.5 and a small ε₂.", "From 0.48 eV to 1.26 eV, ε₁ is negative for one polarisation and positive for another, and that is the widest of several such stretches. But to count as hyperbolic it has to be larger in size than ε₂ in both, and no such range is 0.05 eV wide. Within that stretch it comes nearest at 0.68 eV, where ε is −16 + 9.5i along a, 21 + 42i along b and −21 + 40i along c."]}, "run_times": {"this_property": ["r²SCAN single point with independent-particle optics (23 atoms, 216 k-points, 108-point k-mesh for the optics, 281 bands, k·p interpolation between the k-points): 96 s on 16 vCPUs (Intel Xeon)."]}}